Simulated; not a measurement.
{"formula": "BaVSi2O7", "space_group": "Cmcm", "property": "band gap and magnetic moments under pressure", "method": {"name": "r²SCAN+U (U = 1 eV on V), from cells of slightly less and more volume with the shape and atoms relaxed, at 0 K", "program": "dft", "known_error": "In our tests of r²SCAN on nine mostly stiff crystals without moments, the gap's dE/d ln V was on average 1.0 eV from the measured one and its dE/dP 7 meV per GPa, though a soft crystal's error per GPa can be many times that, and those tests say nothing of a magnet's slopes."}, "notes": ["The remaining notes are on the crystal's structure and ground state.", "The crystal's relaxation began in space group Ama2 with 22 atoms in the primitive cell, and ended within 0.03 Å of the higher symmetry of space group Cmcm.", "r²SCAN+U can choose the wrong magnetic order, or give one to a crystal that really has none.", "A U can give moments to a compound with one d electron that really has none, as it does the metal SrVO₃, and VO₂, whose ions really pair."], "caution": "Some of these results are doubtful; see the notes after them.", "structure": {"cell": {"a": 5.357, "b": 15.298, "c": 7.099}, "sites": [["Ba", "4c", 0, 0.2933, 0.25], ["V", "4c", 0, 0.6047, 0.25], ["Si", "8f", 0, 0.1038, 0.5237], ["O", "4a", 0, 0, 0], ["O", "4c", 0, 0.5003, 0.25], ["O", "4c", 0, 0.869, 0.25], ["O", "16h", 0.2498, 0.1472, 0.0624]], "relaxed_in": "r²SCAN+U (U = 1 eV on V)", "starting_structure": "a calculated one from the Materials Project"}, "values": {"gap_slope_with_pressure_meV_per_GPa": -3.3, "gap_slope_with_log_volume_eV": 0.31, "least_direct_gap_slope_with_log_volume_eV": 0.0, "log_moment_slope_with_log_volume": 0.25, "hydrostatic_bulk_modulus_GPa": 94.2}, "ground_state": {"method": "r²SCAN+U", "program": "dft", "energy_above_hull_meV_per_atom": 0, "band_gap_eV": 2.77, "magnetic_order": "antiferromagnetic"}, "notes_on_the_results": {"notes": ["With 2% less and more volume (steps of 0.02 in ln V), and the shape and atoms relaxed, in the same magnetic order, the pressure changes by +1.97 and −1.80 GPa, which is a bulk modulus of 94.2 GPa. Each 1% of volume changes a by 0.22%, b by 0.59% and c by 0.19%.", "The r²SCAN+U gap changes by −7 meV when squeezed and by +5 meV when stretched, so dE/d ln V is 0.31 eV and dE/dP is −3.3 meV per GPa.", "The least direct gap changes by 0 meV when squeezed and by 0 meV when stretched, so its dE/d ln V is 0.00 eV and its dE/dP is 0.0 meV per GPa.", "The integral of the spin density's size, which is 0.12 μB per atom, changes by −0.51% when squeezed and by +0.49% when stretched, so d ln m/d ln V is 0.25.", "A slope of under 1 eV in the volume is within the method's error, so even its sign is unsure."]}, "run_times": {"this_property": ["r²SCAN+U relaxation in a fixed cell, 7 runs (44 atoms, 72 k-points, spin-polarised): from 42 s (1 step) to 95 s (6 steps) on 16 vCPUs (AMD EPYC), summing to 9.0 min.", "r²SCAN+U single point with band energies, 3 runs (44 atoms, 72 k-points, bands at 42 k-points, spin-polarised): 60 s to 2.5 min each on 16 vCPUs, summing to 4.7 min.", "Together these used 3.6 vCPU-hours."]}}